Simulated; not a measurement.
{"formula": "Sc4MgZnGa2", "space_group": "R-3m", "property": "magnetic ground state among collinear orders", "method": {"name": "r²SCAN", "program": "dft", "known_error": "On metals with no moment on V to Ni or in an f shell in our tests, it told rightly whether a magnet has a net moment or is an antiferromagnet in 4 of 7, gave moments to 7 of 18 that have no magnetic order, and made weak magnets' moments several times too large. Its competing phases and elements may have used any of our builds. Put on one zero, their energies agreed within 0.13 meV per atom in nine of ten, but about one magnetic run in fifty ended in another state."}, "values": {"magnetic_order": "none", "kind_of_order_is_decided_in_this_method": true, "net_moment_μB_per_formula_unit": 0.0}, "structure": {"cell": {"a": 4.776, "c": 23.456}, "sites": [["Sc", "6c", 0, 0, 0.1303], ["Sc", "6c", 0, 0, 0.3812], ["Mg", "3a", 0, 0, 0], ["Zn", "3b", 0, 0, 0.5], ["Ga", "6c", 0, 0, 0.2564]], "relaxed_in": "r²SCAN", "starting_structure": "a calculated one from the Alexandria database"}, "ground_state": {"method": "r²SCAN", "program": "dft", "energy_above_hull_meV_per_atom": 27}, "notes_on_the_results": {"notes": ["Weak moments appear on a coarse mesh of k-points, but not on the finest."]}}